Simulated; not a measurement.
{"formula": "KMnSe2", "space_group": "P-1", "property": "magnetic ordering temperature, exchange couplings and magnons", "method": {"name": "r²SCAN linear response, with a classical Monte Carlo", "program": "The DFT code and UppASD 6.0.2", "known_error": "On insulators it came within a fifth of the measured ordering temperature for 10 of 16 in our first test, but within a quarter for only 3 of 11 in a second, where it gave 0.5 to 5 times the measured one."}, "notes": ["These values belong to the calculated collinear order, which may well not be the real one, and another order would have others.", "The spins are turned slightly, with all the electrons free to relax, and the energy is mapped on E = −Σ J e·e over pairs of unit vectors, so a positive J favours parallel spins.", "The response is on a k-mesh of 72 points, with 172 empty bands and a smearing of 0.05 eV.", "The model leaves out anisotropy, which can hold a collinear order against a small gain.", "The Curie–Weiss temperature is much rougher than an ordering temperature, and can have the wrong sign where couplings compete.", "A coupling's neighbours are the number of such pairs that an atom of its first site has, on average.", "With the same couplings, quantum spins S would have mean-field and Curie–Weiss temperatures (S + 1)/S times as large as these classical ones.", "For Cr, Mn, Fe and Ni, r²SCAN's couplings are about 1.1 to 1.7 times too strong (judging by Alaei et al., arXiv:2504.15764). Classical spins order too low, which partly hides that in the temperature.", "The remaining notes are on the crystal's structure and ground state.", "Without a U, the gap in r²SCAN+rVV10 of a compound with moments on an open d shell can be several times too narrow.", "r²SCAN+rVV10 can choose the wrong magnetic order, or give one to a crystal that really has none."], "caution": "Some of these results are doubtful; see the notes after them.", "values": {"neel_temperature_K": null, "mean_field_temperature_K": 796, "curie_weiss_temperature_K": -906, "model_keeps_the_order": false, "magnon_bandwidth_meV": null, "mean_spins_with_what_they_induce_μB": {"Mn": 3.72}, "chief_couplings": [{"pair": "Mn–Mn", "distance_Å": 3.04, "neighbours": 1, "spins": "opposed", "J_meV": -116.4}, {"pair": "Mn–Mn", "distance_Å": 3.11, "neighbours": 1, "spins": "opposed", "J_meV": -101.6}, {"pair": "Mn–Mn", "distance_Å": 6.14, "neighbours": 2, "spins": "parallel", "J_meV": -8.8}, {"pair": "Mn–Mn", "distance_Å": 6.68, "neighbours": 2, "spins": "parallel", "J_meV": 1.4}, {"pair": "Mn–Mn", "distance_Å": 8.21, "neighbours": 1, "spins": "parallel", "J_meV": 1.5}]}, "structure": {"cell": {"a": 6.135, "b": 6.511, "c": 6.685, "alpha": 102.49, "beta": 105.44, "gamma": 109.48}, "sites": [["K", "2i", 0.2111, 0.3791, 0.1778], ["Mn", "2i", 0.2466, 0.9879, 0.5129], ["Se", "2i", 0.1649, 0.315, 0.6599], ["Se", "2i", 0.37, 0.9251, 0.2015]], "relaxed_in": "r²SCAN+rVV10", "starting_structure": "a guess, made by putting other elements into another crystal's structure, and relaxing or resizing it with learned potentials"}, "ground_state": {"method": "r²SCAN+rVV10", "program": "dft", "energy_above_hull_meV_per_atom": 84, "magnetic_order": "antiferromagnetic"}, "notes_on_the_results": {"notes": ["With all its spins parallel, the crystal lies 47 meV per spin above this order in r²SCAN+rVV10, which is far less than in the model. So its spins don't follow the model, and none of these values can be relied on.", "In this calculation it is an insulator, with a gap of 0.39 eV. That is judged on a k-mesh, between whose points so narrow a gap may close.", "All of one atom's couplings add up to: Mn +205 meV. In such a sum each counts as positive where it favours this order. The model fades them out between 7 and 14 Å, and each sum is of the faded ones, though the chief couplings are given whole. In the model, parallel spins lie 220 meV per spin above this order, with the structure held.", "Cooled in UppASD, the model ends in a spiral or canted state, 0.15 meV per spin below this order. That gain is 0.1% of the cooled state's energy. In that state the Mn–Mn pairs at 7.29 Å that are parallel in this order have a mean cosine of −0.99, and the Mn–Mn pairs at 8.21 Å that are parallel in this order have a mean cosine of −0.99.", "In a classical Monte Carlo (UppASD) the cooled state orders at 140 K, against 796 K in mean field. Since that state isn't the collinear order that was calculated, only the mean-field figure, which is nearly the same for both, is given as a value. In one direction the order has next to no stiffness, so the Monte Carlo's figure depends much on the shape of the sample that was simulated, and isn't given as a value.", "The remaining notes are on the crystal's structure and ground state.", "The crystal's relaxation began in space group C2/c with 8 atoms in the primitive cell, and didn't keep that symmetry."]}, "run_times": {"this_property": ["r²SCAN single point (16 atoms, 40 k-points, spin-polarised, light settings): 16 s on 16 vCPUs (Intel Xeon).", "r²SCAN single point with exchange couplings (16 atoms, 72 k-points, spin-polarised): 21 min on 16 vCPUs (Intel Xeon).", "UppASD, classical Heisenberg Monte Carlo temperature scan with the model's ground state and spin waves (4 spins and 208 couplings per cell, supercells of some thousands of spins): 31 s on 16 vCPUs (AMD EPYC).", "Together these used 5.8 vCPU-hours."]}}